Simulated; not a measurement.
{"material": "amorphous Ge₀.₉Al₀.₁O₁.₉₅ on 4H-SiC", "family": "amorphous insulators on GaN and silicon carbide", "design": {"channel": "4H-SiC", "host": "Ge", "guest": "Al", "share": 0.1, "nitrogen": 0}, "what": "band alignment of amorphous Ge₀.₉Al₀.₁O₁.₉₅ on 4H-SiC(0001)", "method": "The line-up is the mean of 10 stacks in r²SCAN, and the insulator's edges are the median of 6 vibrating cells in dielectric-dependent PBE0. All were quenched with the learned potential PET-MAD. The channel's edges are HSE06's, with spin–orbit coupling. The code is our DFT code, but for the channel's lattice and spin–orbit shift and the permittivity, which are VASP's. The interfaces are abrupt, with no interlayer. A stack has a gap if r²SCAN gives it over 0.3 eV at its one k-point. The others are averaged in, and the barriers are unsound if they are the majority. The optical permittivity is from r²SCAN in VASP.", "check_against_measurements": {"summary": "Barriers for holes were compared with 18 photoemission values from three groups, mostly of simple oxides on GaN. A change of insulator within one group's values was 0.63 eV off, against 1.03 eV for predicting no change, but among the metal oxides alone it was hardly better than predicting no change. Barriers for electrons failed the same check (1.6 eV off, no better than no change), and oxynitrides, the interface's own dipole and the other properties are unchecked.", "properties": {"barrier for holes": {"bar": "missed, with an error in a change of 0.63 eV, where 0.5 was allowed and predicting no change gives 1.03", "least_change_taken_as_resolved": "0.65 eV"}}, "failed": {"barrier for electrons": "an error in a change of 1.63 eV, against a bar of 0.50 and 1.60 for predicting no change"}}, "caveats": ["The hybrid's gaps of these glasses can miss those of real films by about 2 eV either way. Silica's is 9.9 eV against a measured 8.9 (Afanas'ev and Stesmans, 2000), and MgO's barriers on GaN are 2.3 eV for holes and 0.1 for electrons, against a measured 1.2 and 2.8 (Supardan and colleagues, 2019)."], "caution": "Some of these results are doubtful; see the notes after them.", "percent_of_stacks_with_a_gap": 70.0, "channel_gap_ev": 3.137, "values": {"electron_barrier_ev": 0.065, "hole_barrier_ev": 3.553, "insulator_gap_ev": 6.755, "density_g_cm3": 3.483, "optical_permittivity": 2.551}, "standard_errors_of_sampling": {"electron_barrier_ev": 0.219, "hole_barrier_ev": 0.228, "insulator_gap_ev": 0.115, "density_g_cm3": 0.045, "optical_permittivity": 0.024}, "definitions": "The barrier for holes is the channel's valence edge less the insulator's, and that for electrons is the insulator's conduction edge less the channel's. By our own rule, the glass's valence edge passes over one filled level for every 20 anions, which in oxides usually puts it 0.2 to 0.7 eV under the highest, and with nitrogen can put it further. Its conduction edge passes over up to as many empty levels that are spread over fewer than ten atoms.", "notes_on_the_results": {"known_limit": "Against 12 measured cases on GaN and SiC, ten of this method's conduction edges were within about 0.8 eV, as often high as low. MgO's was about 3 eV too low, and that of an oxide of Al and Ti 1.5 eV too high. So a change in the barrier for electrons between insulators was no better than predicting none. "}, "run_times": ["r²SCAN and HSE06 on the channel's crystal in our DFT code (8 atoms): 8 s on 16 vCPUs (Intel Xeon).", "melt, quench and vibrations of the glass with PET-MAD, 6 runs (115 atoms): 907 to 3,920 s each on 4 vCPUs (AMD EPYC, Intel Xeon).", "r²SCAN relaxation of the glass in our DFT code, 6 runs (115 atoms): 128 to 476 s each on 16 vCPUs (AMD EPYC, Intel Xeon).", "levels of the glass in our DFT code, once with HSE06 and twice with dielectric-dependent PBE0, 6 runs (115 atoms): 392 to 1,211 s each on 16 vCPUs (AMD EPYC).", "melt and quench of the insulator on the channel with PET-MAD, 10 runs (289 atoms): 684 to 1,157 s each on 16 vCPUs (AMD EPYC, Intel Xeon).", "r²SCAN relaxation of the stack in our DFT code, 10 runs (385 atoms): 258 to 454 s each on 16 vCPUs (AMD EPYC, Intel Xeon)."]}